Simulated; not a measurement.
{"property": "core-level binding energies and their shifts (XPS)", "surface": "bare C54-TiSi₂(001)", "species": "AlMe2Cl (chlorodimethylaluminium), adsorbed whole. Its Cl is bonded to 1 Ti of the surface; 1 of its C is bonded to 1 Ti of the surface; its Al is bonded to 1 Si and 1 Ti of the surface; 1 of its H is bonded to 1 Ti of the surface.", "structure_from": "r²SCAN+rVV10 in our DFT code relaxed it, after a search with a learned potential. It's the lowest structure found in which the adsorbate stays whole, but the search also met a lower product of a reaction. In that functional it lies at -2.20 eV from the clean slab and the free adsorbate.", "series": ["Core levels after adsorption of the methylaluminium chlorides on bare C54-TiSi₂(001), changing the number of Cl", "Core levels after adsorption of compounds of Al on bare C54-TiSi₂(001), changing the ligands", "Core levels after adsorption of AlMe2Cl on bare silicides and aluminides, changing the compound"], "slab": "The slab was cut from the bulk crystal, with 4 atomic layers. The lowest 2 are held at the bulk's places. Here its cell has 32 Ti, 64 Si, Al, 2 C, 6 H and Cl in all, on 1.57 nm², which makes 0.64 of the added species per nm². This four-layer slab takes a slight (2×1) distortion, which is calculated and not a measured one. The clean face is metastable, as a rearranged form of a slab of 96 atoms lies about 1.1 eV lower in r²SCAN+rVV10.", "definition": "A binding energy is the energy that takes one electron out of that atom's core shell, with the other electrons relaxed and the nuclei held, as in the main line of an X-ray photoelectron spectrum (XPS). It counts from the Fermi level. For a shift from a gas, the clean face's work function is added. A shift is this line less the other, so that a positive one is a higher binding energy. Its initial-state part is the change in the depth of the shell's Kohn–Sham level without a hole, and its final-state part is the rest, which is negative where the hole is better screened. Satellites, multiplets and vibrations are left out.", "method": "Plane-wave PAW DFT in VASP 6.6.1, in r²SCAN, RPBE and PBEsol, all on that one structure, with a cutoff of 450 eV, real-space projectors, Gaussian smearing of 0.15 eV, a Γ-centred 3×3 mesh, and the Coulomb kernel cut off across the vacuum. The PAW files are Ti_sv, Si_GW, Al_GW, C, H and Cl_GW. Each energy is the difference of two self-consistent total energies, with and without the hole (ΔSCF). The hole is spherical and has no spin, and the rest of the core is frozen. The runs have no spin. The electron goes to the Fermi level. Our own classical correction, for a charge and its mirror image with the calculated dipole, takes out the repulsion of the hole's periodic images. Charges are Bader's, from critic2, and count the hole's own. They're only a rough guide to a shift, since a hole makes its atom's basin swell, and the border between two atoms of one element moves easily. So a species' gain of Bader electrons overstates what the hole draws from the slab, most of all where its atom is bonded to the surface. A bond here is a distance within about 0.4 Å of the sum of two covalent radii.", "scale": "The calculation gives only differences, so each functional is made to match one measured line of each element, which no shift depends on: Al 2p3/2 at 72.7 eV from the Fermi level in aluminium (as given by Preobrajenski et al., 2021); Cl 2p3/2 at 207.39 eV in HCl gas (as given by Beach, 1985); C 1s at 290.84 eV in CH4 gas (as given by Wang and Chong, 2025); Ti 2p3/2 at 453.8 eV from the Fermi level in titanium (as given by the X-Ray Data Booklet); Si 2p3/2 at 107.1 eV in SiH4 gas (our estimate from the 107.3 eV that Ozaki et al., 2016 give for Si 2p, which we take for the doublet's centre).", "known_errors": "Our lab check was on faces of metals, clean and with atoms or small molecules. r²SCAN missed 19 measured shifts of the substrate's own top atoms by 0.07 eV on average, or 20% of their mean size (RPBE by 0.06 eV and PBEsol by 0.06 eV), and by 0.1 at most, and had the right sign in 15 of the 15 of 0.2 eV or more. It missed 34 binding energies by 0.20 eV on average, or 0.05% (RPBE by 0.26 eV and PBEsol by 0.27 eV), and by 0.7 at most. In a change of those from one species or surface to another it missed by 0.29 eV, or 23% of the changes' mean size. That met our own marks. It had no case like this one, with such a species on this sort of substrate, so these values' errors may be larger. The scale of Al and Ti is set in a metallic crystal, and carries over to other materials less well. On such scales r²SCAN's binding energies of gases were off from measurements by -0.1 to +0.1 eV for Sn, -1.2 to -0.3 eV for Ti, -1.1 to -0.3 eV for Cr, +0.3 to +0.4 eV for Fe and +0.2 to +0.9 eV for Co (at most 0.3%), and no other element was tested. A distance between such a line and another element's has that error too, and shifts between like compounds should be surer. On the molecules by which we chose the PAW files, r²SCAN's shifts differed on average from those of all-electron PySCF, whose whole core relaxes, by 0.15 eV for Al (6%; 6 molecules; 0.09 eV in the final-state part alone), 0.09 eV for Cl (3%; 7 molecules; 0.03 eV in the final-state part alone), 0.05 eV for C (1%; 10 molecules; 0.03 eV in the final-state part alone), 0.09 eV for Ti (3%; 3 molecules; 0.10 eV in the final-state part alone) and 0.18 eV for Si (7%; 6 molecules; 0.11 eV in the final-state part alone). In tests on Al, Cu or Ru, a line moved by 0.02 eV on average and 0.07 at most with the holes twice as far apart, at the same coverage (6 holes, in PBEsol); by 0.01 eV on average and 0.02 at most with a finer k-mesh (6 holes, in PBEsol); by 0.04 eV on average and 0.14 at most with a cutoff of 600 eV and exact projectors (6 holes, in r²SCAN). At the top of a tall species the holes' distance moved one by 0.11 eV. No thicker slab of a metal was tested. No shift of a surface species from a free molecule was checked against measurements, and such a one also has the error of the face's vacuum level. The lines are for this coverage, and include the field of the species in the other cells. In three PBEsol tests outside metals, a quarter of the coverage moved a line by 0.14 to 0.37 eV, or 14 to 27% of the species' change to the vacuum level. A line also depends on its structure: bonds 0.02 Å shorter moved one molecule's Hf 4f by 0.22 eV.", "substrate": {"about": "Its own lines are of a hole in a supercell of 108 atoms of the bulk crystal, at the slab's calculated lattice. The scales' crystals have lattices of their own, so even a pure metal's line can differ a little from the one that sets its scale.", "binding_energy_eV": {"Ti 2p3/2": {"r²SCAN": 453.35, "RPBE": 453.39, "PBEsol": 453.36}, "Si 2p3/2": {"r²SCAN": 98.97, "RPBE": 99.08, "PBEsol": 99.16}}, "clean_face's_work_function_eV": {"r²SCAN": 3.76, "RPBE": 3.66, "PBEsol": 3.84}, "work_function_with_the_species_in_r²SCAN_eV": 3.88}, "lines": [{"line": "Al 2p3/2", "atom": "Al1", "which_is": "Al in AlMe2Cl, bonded to 2 C and Cl, and to Si and Ti of the surface", "atoms_like_it_with_itself": 1, "bond_lengths_ang": {"C": [1.96, 2.03], "Cl": [2.34], "surface Si": [2.45], "surface Ti": [2.95]}, "height_over_the_clean_face's_outermost_heavy_atom_ang": 2.2, "binding_energy_eV": {"r²SCAN": 73.39, "RPBE": 73.36, "PBEsol": 73.31}, "shifts": [{"from": "free AlMe2Cl's Al bonded to 2 C and Cl", "eV": {"r²SCAN": -3.3, "RPBE": -3.31, "PBEsol": -3.21}, "initial-state_part_in_r²SCAN_eV": -0.38, "final-state_part_in_r²SCAN_eV": -2.92}], "in_r²SCAN": {"bader_charge_without_and_with_the_hole_e": [2.2, 1.48], "species'_gain_of_bader_electrons_with_the_hole": 1.31, "correction_for_the_hole's_images_already_included_eV": -0.02}}, {"line": "Cl 2p3/2", "atom": "Cl2", "which_is": "Cl in AlMe2Cl, bonded to Al, and to Ti of the surface", "atoms_like_it_with_itself": 1, "bond_lengths_ang": {"Al": [2.34], "surface Ti": [2.53]}, "height_over_the_clean_face's_outermost_heavy_atom_ang": 2.5, "binding_energy_eV": {"r²SCAN": 199.44, "RPBE": 199.4, "PBEsol": 199.43}, "shifts": [{"from": "free AlMe2Cl's Cl bonded to Al", "eV": {"r²SCAN": -2.15, "RPBE": -2.23, "PBEsol": -2.1}, "initial-state_part_in_r²SCAN_eV": 0.45, "final-state_part_in_r²SCAN_eV": -2.6}], "in_r²SCAN": {"bader_charge_without_and_with_the_hole_e": [-0.8, -0.1], "species'_gain_of_bader_electrons_with_the_hole": 0.37, "correction_for_the_hole's_images_already_included_eV": -0.03}}, {"line": "C 1s", "atom": "C3", "which_is": "C in AlMe2Cl, bonded to 3 H and Al, and to Ti of the surface", "atoms_like_it_with_itself": 1, "bond_lengths_ang": {"H": [1.09, 1.1, 1.11], "Al": [2.03], "surface Ti": [2.48]}, "height_over_the_clean_face's_outermost_heavy_atom_ang": 2.5, "binding_energy_eV": {"r²SCAN": 284.15, "RPBE": 284.14, "PBEsol": 284.18}, "shifts": [{"from": "free AlMe2Cl's C bonded to 3 H and Al", "eV": {"r²SCAN": -2.0, "RPBE": -2.08, "PBEsol": -1.97}, "initial-state_part_in_r²SCAN_eV": 0.61, "final-state_part_in_r²SCAN_eV": -2.61}], "in_r²SCAN": {"bader_charge_without_and_with_the_hole_e": [-0.76, -1.41], "species'_gain_of_bader_electrons_with_the_hole": 0.43, "correction_for_the_hole's_images_already_included_eV": -0.03}}, {"line": "C 1s", "atom": "C4", "which_is": "C in AlMe2Cl, bonded to 3 H and Al", "atoms_like_it_with_itself": 1, "bond_lengths_ang": {"H": [1.09, 1.09, 1.09], "Al": [1.96]}, "height_over_the_clean_face's_outermost_heavy_atom_ang": 3.6, "binding_energy_eV": {"r²SCAN": 283.78, "RPBE": 283.82, "PBEsol": 283.83}, "shifts": [{"from": "free AlMe2Cl's C bonded to 3 H and Al", "eV": {"r²SCAN": -2.37, "RPBE": -2.4, "PBEsol": -2.32}, "initial-state_part_in_r²SCAN_eV": -0.49, "final-state_part_in_r²SCAN_eV": -1.88}], "in_r²SCAN": {"bader_charge_without_and_with_the_hole_e": [-0.71, -1.36], "species'_gain_of_bader_electrons_with_the_hole": 0.37, "correction_for_the_hole's_images_already_included_eV": -0.11}}, {"line": "Ti 2p3/2", "atom": "Ti5", "which_is": "surface Ti bonded to H and 7 Si, and to C and Al of the species", "atoms_like_it_with_itself": 1, "bond_lengths_ang": {"H": [2.15], "Si": "2.57 to 2.91", "species C": [2.48], "species Al": [2.95]}, "height_over_the_clean_face's_outermost_heavy_atom_ang": 0.1, "binding_energy_eV": {"r²SCAN": 454.07, "RPBE": 454.05, "PBEsol": 454.02}, "shifts": [{"from": "the substrate's own line", "eV": {"r²SCAN": 0.72, "RPBE": 0.65, "PBEsol": 0.65}, "initial-state_part_in_r²SCAN_eV": 1.1, "final-state_part_in_r²SCAN_eV": -0.38}], "in_r²SCAN": {"bader_charge_without_and_with_the_hole_e": [1.31, 0.91], "correction_for_the_hole's_images_already_included_eV": 0.0}}, {"line": "Si 2p3/2", "atom": "Si6", "which_is": "surface Si bonded to 4 Ti and 2 Si, and to Al of the species", "atoms_like_it_with_itself": 1, "bond_lengths_ang": {"Ti": [2.49, 2.64, 2.78, 2.82], "Si": [2.55, 2.62], "species Al": [2.45]}, "height_over_the_clean_face's_outermost_heavy_atom_ang": -0.1, "binding_energy_eV": {"r²SCAN": 98.9, "RPBE": 99.01, "PBEsol": 99.12}, "shifts": [{"from": "the substrate's own line", "eV": {"r²SCAN": -0.07, "RPBE": -0.06, "PBEsol": -0.04}, "initial-state_part_in_r²SCAN_eV": 0.0, "final-state_part_in_r²SCAN_eV": -0.07}], "in_r²SCAN": {"bader_charge_without_and_with_the_hole_e": [-1.04, -1.42], "correction_for_the_hole's_images_already_included_eV": 0.0}}, {"line": "Ti 2p3/2", "atom": "Ti7", "which_is": "surface Ti bonded to 8 Si, and to Cl of the species", "atoms_like_it_with_itself": 1, "bond_lengths_ang": {"Si": "2.58 to 2.92", "species Cl": [2.53]}, "height_over_the_clean_face's_outermost_heavy_atom_ang": 0.1, "binding_energy_eV": {"r²SCAN": 454.1, "RPBE": 454.07, "PBEsol": 454.04}, "shifts": [{"from": "the substrate's own line", "eV": {"r²SCAN": 0.75, "RPBE": 0.68, "PBEsol": 0.68}, "initial-state_part_in_r²SCAN_eV": 1.13, "final-state_part_in_r²SCAN_eV": -0.38}], "in_r²SCAN": {"bader_charge_without_and_with_the_hole_e": [1.32, 0.92], "correction_for_the_hole's_images_already_included_eV": 0.0}}], "agreement_of_the_functionals": {"shifts_whose_sign_they_agree_on": 6, "shifts_whose_sign_they_disagree_on": 0, "other_shifts_within_0.1_eV_of_zero_in_one_or_more": 1, "their_mean_span": "0.08 eV, or 5% of the shifts' mean size"}, "clean_face's_top_atoms'_binding_energies_in_r²SCAN_eV": ["Si bonded to 2 Si and 4 Ti, 0.1 Å deep: 99.04", "Ti bonded to 8 Si, 0.1 Å deep: 453.74", "Ti bonded to 10 Si, 2.2 Å deep: 453.35", "Ti bonded to 10 Si, 2.1 Å deep: 453.68", "Si bonded to 2 Si and 5 Ti, 2.2 Å deep: 99.11"], "structure": {"about": "In Å, with z along the outward normal. The atoms with lines are numbered, and the rest of the species and the slab's nearest atoms follow.", "cell_ang": [[12.547, 0.0, 0.0], [-1.763, 12.492, 0.0], [0.0, 0.0, 22.0]], "atoms": ["Al1 0.00 0.00 0.00", "Cl2 0.75 -2.20 0.25", "C3 -2.00 0.23 0.31", "C4 0.98 0.96 1.39", "Ti5 -1.93 0.57 -2.15", "Si6 0.82 0.22 -2.30", "Ti7 1.48 -2.51 -2.15", "H -2.93 0.22 -0.28", "H -2.05 1.13 0.92", "H -2.15 -0.64 0.96", "H 0.71 0.62 2.40", "H 0.77 2.04 1.35", "H 2.06 0.83 1.28", "Ti 0.25 1.34 -4.45", "Si 1.09 -1.25 -4.37", "Si -1.37 -1.93 -2.38", "Si 2.37 -4.94 -2.31", "Si -2.46 1.88 -4.35", "Si -0.20 2.64 -2.30", "Si -1.52 -0.70 -4.43", "Ti 2.66 2.12 -2.33", "Si 2.03 -3.81 -4.42", "Si 3.39 -0.59 -2.25", "Si 4.26 -2.99 -2.26", "Si -4.72 1.29 -2.33", "Si -0.18 -4.88 -2.33", "Si -2.91 3.31 -2.19", "Si -3.88 -1.86 -2.31", "Si 3.00 0.75 -4.41", "Ti -0.67 -3.35 -4.36", "Ti -4.23 -0.24 -4.35", "Ti 3.84 -1.79 -4.46"]}, "run_times": ["the ground state of a slab in VASP, in PBEsol and then RPBE and then r²SCAN (106 atoms): 3,365 s on 16 vCPUs (AMD EPYC).", "a core hole of a slab in VASP, in PBEsol and then RPBE and then r²SCAN, 7 runs (106 atoms): 2,374 to 5,021 s each on 16 vCPUs (AMD EPYC, Intel Xeon)."]}